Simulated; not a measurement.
{"property": "capture of carriers at a defect's level", "host": "crystalline InGaZnO₄, with Ga and Zn ordered in rows", "formula": "InGaZnO4", "space_group": "P2/m", "defect": "an interstitial N", "symbol": "N_i", "level": "(+3/+2)", "series": ["Capture at the levels of N_i in crystalline InGaZnO₄, with Ga and Zn ordered in rows", "Capture at the (+3/+2) level of N_i in crystalline InGaZnO₄, with Ga and Zn ordered in rows, alone and with a neighbouring defect", "Capture at the (+3/+2) level of interstitials in crystalline InGaZnO₄, with Ga and Zn ordered in rows", "Capture at the (+3/+2) level of interstitial N, in several hosts"], "method": "Every value is calculated by DFT, and not measured, in our plane-wave PAW DFT code. Each is under its method's name: the screened hybrid HSE06; DD-r²SCAN, which is r²SCAN with a share of 1/ε∞ = 0.247 of unscreened exact exchange; the middle-range hybrid HISS; or plain r²SCAN, whose gap is too narrow. The cell has 168 sites, on r²SCAN's lattice, with one mean-value k-point and smooth cutoffs centred on 510 eV (HSE06 and HISS) and 540 eV (DD-r²SCAN and r²SCAN). Each charge's start came from a search of many sites, shapes and spins in r²SCAN and HSE06. HSE06 relaxed those starts. To find two states that a downhill path joins, one charge's structure is then given the other charge and relaxed. Each method relaxed both states at those spins, and followed each along the line through the minima, with closed shells kept unpolarised. Lower electronic states were searched for at both minima's structures, and not at the other points. The points take a looser SCF tolerance than the default, which moved a test's energy by under 0.2 meV. Where the carrier leaves its orbital on the defect, the difference of the two curves is extended as a straight line. Levels have Kumagai and Oba's correction (Phys. Rev. B 89, 195205), and count from that method's own band edges. The ions beyond the cell are added, as a second vibration that a point charge displaces, to the relaxation energies, Huang–Rhys factors, light, barriers and cross-sections. Cross-sections follow Alkauskas, Yan and Van de Walle (Phys. Rev. B 90, 075202), on each method's anharmonic curves. All take HSE06's electron–phonon coupling with the bands within 26 meV of the edge, uncorrected for the cell's charge, and a point charge's Sommerfeld factor at HSE06's harmonic mean mass. That analysis is by our own code. There is no spin–orbit coupling, dispersion term, vibrational entropy or narrowing of the gap by vibrations.", "lab_check": {"result": "This kind missed most of the marks that were set before it was compared with measurements. Only its levels passed. The figures are HSE06's, mostly for Si, Ge and GaN, and no gate oxide or silicon nitride was checked.", "levels": "Passed in HSE06 and DD-r²SCAN, and missed in the other two. 55 of 57 were found, and missed by 0.13 eV on average (10% of the gap), and by up to 0.67. DD-r²SCAN's missed by 0.13, HISS's by 0.18 and r²SCAN's by 0.28. Differences within a host missed by 0.14 eV, which is 90% of their mean size, though those over 0.2 eV had the right sign in 93% of pairs. The only three in oxides (Ga₂O₃ and ZnO) were all about 0.4 eV too shallow (34 to 71% of their depth). HSE06's gaps of GaN and AlN are 8% too narrow, and the other hybrids' 5 to 16% too wide. Oxides' gaps may be further off.", "relaxation_energies": "Missed. 20 were too large by 0.17 eV on average (53% of the measured mean), as an offset and not a factor, and the other hybrids' were larger still. In GaN about 0.07 eV of that comes from how the measured ones are defined. Changes within a host were good to 28%, and those over 0.1 eV had the right sign in 96% of pairs. Ten phonon energies were 37% too low, largely as they leave out the ions beyond the cell.", "light": "Missed. All 16 energies were too low, by 0.45 eV on average (17%; DD-r²SCAN's missed by 12% and HISS's by 11%) and by up to 1.3 in ZnO, though changes over 0.2 eV within a host all had the right sign. Ten widths in GaN were within 11% on average, but their order was unreliable.", "cross_sections": "Missed badly. 30 of 44 got a value. The 16 that release under three times their relaxation energy were off by a median factor of 10, and by up to 10⁵. The other 14 were off by a median factor of about 6,000, and by up to 10¹⁰ or more, nearly all too low, as were all 7 at attractive centres.", "barriers": "Missed. The cross-sections' own had a value for only 11, which missed by 0.02 eV on average, or as much as their size. Of the 16 classical barriers on the curves, 8 were under 0.1 eV, and the rest were 0.12 to 2.3 eV. So a high barrier or a small cross-section here doesn't show that the real capture is slow."}, "known_error": "A random sample, of 69 levels of 25 defects, was repeated in HSE06 in a cell about twice as large, at one k-point. In gaps over 2 eV the levels moved by 0.3% of the gap on average, the relaxation energies by 1.5% of their mean and the barriers by 5% of theirs. In narrower gaps those were 1.3%, 7% and 27%, the last mostly in a few cases. Cross-sections typically moved under twofold, but at worst by over 10⁵ (in Ge). By the later, fuller set of those repeats, about one in nine distances between the minima, and one in seven Huang–Rhys factors, moved by 10% or more. Searching 26 crossings in all coordinates changed their barriers by about 20% of their mean, and lowered 5 by over 0.1 eV. In a small cell, VASP's HSE06 repeated 172 sums of the two relaxation energies to 0.3% of their mean in the wider gaps, and to 0.5% in the narrower. In one more it ended in another electronic state, and was 55% higher. A barrier that rests on an extended curve is rough. Searching 47 defects again, with three times the random moves, found a state that was over 0.1 eV lower at 5 of their 154 stable charges (3%), all in oxides.", "definitions": "Q is the mass-weighted distance along the straight line from the higher charge's minimum (x = 0) to the lower's (x = 1). A charge's relaxation energy is its energy at the other's structure above its own minimum. Its phonon energy is from the cell's curvature along Q about that minimum, and its Huang–Rhys factor counts the phonons in its relaxation. A barrier on the curves is the least classical energy at which the two states meet, with the carrier at its band's edge. Tunnelling or a crossing off the line can make a real activation energy far lower, and a repulsive centre's field adds to it. Marcus's is (released − λ)²/4λ, for the mean relaxation energy λ, where the two are within twofold. A capture is inverted if it releases more than the final charge's relaxation energy. Light's energies are vertical ones, between the level and that band's edge. They're given where they lie in the gap and both charges keep the carrier on the defect, and don't show that it glows. A width is at half height, for a Gaussian. It takes one vibration along the line for all those in the cell, and so is narrower than they would give wherever soft and stiff ones both take part. A cross-section is for direct capture by many phonons alone, into one final structure, and is the coefficient over √(3kT/m), with the density-of-states mass. It leaves out capture through excited or hydrogen-like states, other vibrations, Auger capture and light, so a real one can be far larger. The carrier is taken to be in its band, though many oxides trap holes by themselves. A host's atom between the sites, with an empty site beside it, has sometimes just swung aside by about 1 Å, with its bonds whole. A small v is a vacancy.", "notes_with_values_in_HSE06_unless_they_name_another_method": ["Some of these results are doubtful; see the notes after them."], "band_gap_eV": {"HSE06": 3.02, "DD-r²SCAN": 4.08, "HISS": 4.04, "r²SCAN": 1.79}, "level_above_valence_band_eV": {"HSE06": 0.94, "DD-r²SCAN": 1.32, "HISS": 1.36, "r²SCAN": 0.02}, "distance_between_the_minima_u½Å": {"HSE06": 3.4, "DD-r²SCAN": 3.46, "HISS": 3.51, "r²SCAN": 3.15}, "longest_move_of_an_atom_Å": {"HSE06": 0.15, "DD-r²SCAN": 0.16, "HISS": 0.16, "r²SCAN": 0.14}, "part_of_each_relaxation_energy_from_ions_beyond_the_cell_eV": 0.26, "states": [{"charge": 3, "net_spin_μB": 0, "structure_in_HSE06": "One N lies between the sites, with 2 O at 1.22 to 1.26 Å and 1 In at 2.34 Å. Of the host's other atoms, these have drawn together: In–O from 3.38 to 2.37 Å.", "relaxation_energy_eV": {"HSE06": 1.36, "DD-r²SCAN": 1.45, "HISS": 1.55, "r²SCAN": 0.96}, "phonon_energy_meV": {"HSE06": 30, "DD-r²SCAN": 30, "HISS": 31, "r²SCAN": 28}, "Huang_Rhys_factor": {"HSE06": 41.0, "DD-r²SCAN": 43.0, "HISS": 46.0, "r²SCAN": 29.0}}, {"charge": 2, "net_spin_μB": 1, "structure_in_HSE06": "One N lies between the sites, with 2 O at 1.32 to 1.35 Å and 1 In at 2.20 Å. Of the host's other atoms, these have drawn together: In–O from 3.38 to 2.43 Å.", "relaxation_energy_eV": {"HSE06": 1.5, "DD-r²SCAN": 1.59, "HISS": 1.64, "r²SCAN": 1.28}, "phonon_energy_meV": {"HSE06": 30, "DD-r²SCAN": 30, "HISS": 31, "r²SCAN": 29}, "Huang_Rhys_factor": {"HSE06": 45.0, "DD-r²SCAN": 47.0, "HISS": 49.0, "r²SCAN": 38.0}}], "electron_capture": {"reaction": "N_i(+3) + e⁻ → N_i(+2)", "centre": "attractive", "energy_released_eV": {"HSE06": 2.08, "DD-r²SCAN": 2.76, "HISS": 2.69, "r²SCAN": 1.78}, "barrier_rests_on_an_extended_curve_in": "HSE06, DD-r²SCAN and r²SCAN", "barrier_on_the_curves_eV": {"HSE06": 0.06, "r²SCAN": 0.05}, "Marcus's_barrier_eV": {"HSE06": 0.07, "DD-r²SCAN": 0.25, "HISS": 0.19, "r²SCAN": 0.09}, "emitted_light_eV": {"HSE06": 0.58, "DD-r²SCAN": 1.18, "HISS": 1.05, "r²SCAN": 0.49}, "its_width_at_0_K_eV": {"DD-r²SCAN": 0.57, "HISS": 0.58}, "doubts_on_the_cross_section": "The coupling along the line is very weak, as it is where symmetry forbids it, so other vibrations, or a band just past the edge, may carry the capture. With the coupling at N_i(+3) instead, HSE06 gives 1.6e-18 cm². An attractive centre often captures much faster through its hydrogen-like states.", "direct_multiphonon_cross_section_at_300_K_cm²": {"HSE06": 5.8e-17, "DD-r²SCAN": 5.9e-19, "HISS": 2.4e-18, "r²SCAN": 6.9e-17}, "its_range_among_the_hybrids_in_decades": 2.0, "in_HSE06": {"coupling_eV_per_u½Å": 0.001, "coupling_taken_at": "N_i(+2)", "Sommerfeld_factor_at_300_K": 21.0, "coefficient_at_300_K_cm³_per_s": 1.4e-09, "cross_section_cm²": {"150 K": 6.7e-17, "450 K": 5.4e-17}, "its_activation_energy_near_300_K_eV": 0.0}}, "hole_capture": {"reaction": "N_i(+2) + h⁺ → N_i(+3)", "centre": "repulsive", "energy_released_eV": {"HSE06": 0.94, "DD-r²SCAN": 1.32, "HISS": 1.36, "r²SCAN": 0.02}, "barrier_on_the_curves_eV": {"HSE06": 0.04, "DD-r²SCAN": 0.0, "HISS": 0.01}, "Marcus's_barrier_eV": {"HSE06": 0.04, "DD-r²SCAN": 0.01, "HISS": 0.01, "r²SCAN": 0.27}, "absorbed_light_that_frees_the_carrier_eV": {"HSE06": 2.44, "DD-r²SCAN": 2.91, "HISS": 2.99, "r²SCAN": 1.3}, "doubts_on_the_cross_section": "A point charge overstates the repulsion of so heavy or weakly screened a carrier.", "direct_multiphonon_cross_section_at_300_K_cm²": {"HSE06": 2.3e-22, "DD-r²SCAN": 8.8e-22, "HISS": 7.4e-22, "r²SCAN": "under 1e-24"}, "its_range_among_the_hybrids_in_decades": 0.6, "in_HSE06": {"coupling_eV_per_u½Å": 0.0045, "coupling_taken_at": "N_i(+3)", "Sommerfeld_factor_at_300_K": 1.3e-06, "coefficient_at_300_K_cm³_per_s": 1.9e-15, "cross_section_cm²": {"150 K": 2.9e-24, "450 K": 1.8e-21}, "its_activation_energy_near_300_K_eV": 0.14}}, "agreement_between_methods": {"the_level_lies": {"in the gap's lower half": "HSE06, DD-r²SCAN, HISS and r²SCAN"}, "the_lower_barrier_on_the_curves_is": {"neither, within 0.05 eV or both too high": "HSE06", "the hole's": "DD-r²SCAN and HISS", "the electron's": "r²SCAN"}, "the_electron's_capture_is": {"inverted": "HSE06, DD-r²SCAN, HISS and r²SCAN"}, "the_hole's_capture_is": {"not inverted": "HSE06, DD-r²SCAN, HISS and r²SCAN"}, "range_of_λ_among_the_hybrids_as_percent_of_its_mean": 11}, "atoms_in_HSE06": {"orbital_that_takes_the_carrier": "By Löwdin's projections at x = 0.5 and one k-point, which can make like atoms differ, it has 51% on N1 (mostly p), 20% on O1 (mostly p) and 16% on O2 (mostly p), and 0% on the half of the atoms that is furthest from the defect.", "bonds_and_near_distances_that_change_most_Å_from_+3_to_+2": ["Zn2–O2 2.492 → 2.312", "O2–Zn1 2.455 → 2.288", "In3–O1 2.553 → 2.397", "O1–In2 2.516 → 2.373", "In1–N1 2.341 → 2.203", "Ga1–O1 2.208 → 2.089"], "columns": "atom | place at x = 0, in Å from the defect's middle | move to x = 1, in Å | moments at x = 0 and 1, in μB | Bader charges likewise", "nearest_atoms": ["N1 | 0.00 0.00 0.00 | 0.04 0.02 0.09 | 0.00 0.59 | 0.57 0.21", "O1 | -1.06 -0.60 0.10 | -0.04 -0.03 0.02 | 0.00 0.18 | -0.65 -0.82", "O2 | 0.35 0.19 -1.19 | 0.06 0.04 0.00 | 0.00 0.13 | -0.72 -0.85", "In1 | 1.04 0.61 2.01 | -0.01 -0.01 -0.04 | 0.00 0.01 | 1.99 1.99", "Ga1 | -1.21 -0.69 -2.10 | 0.07 0.04 0.13 | 0.00 0.01 | 1.97 1.99", "O3 | 0.91 2.40 0.55 | 0.02 0.05 0.02 | 0.00 0.01 | -1.30 -1.30", "O4 | 2.53 -0.41 0.57 | 0.06 -0.01 0.02 | 0.00 0.01 | -1.30 -1.30", "Zn1 | 2.68 -0.57 -1.37 | -0.12 0.04 0.00 | 0.00 0.01 | 1.35 1.36", "Zn2 | 0.83 2.63 -1.39 | -0.02 -0.12 0.01 | 0.00 0.01 | 1.35 1.36", "In2 | -2.63 0.54 1.71 | 0.06 -0.03 -0.11 | 0.00 0.01 | 1.98 1.99", "In3 | -0.87 -2.55 1.74 | 0.00 0.06 -0.12 | 0.00 0.01 | 1.98 1.99"]}, "curves_in_HSE06": {"columns": "x | Q in u½Å | the cell's energy in eV above its own minimum, of N_i(+3) | of N_i(+2). Brackets mark a point that the curve leaves out, as one charge's electrons are changing their state there or before it, and a dash one that wasn't obtained.", "points": ["-1.38 | -4.70 | 2.614 | –", "-1.03 | -3.50 | 1.412 | –", "-0.69 | -2.34 | 0.611 | –", "-0.34 | -1.17 | 0.149 | (2.134)", "0.00 | 0.00 | 0.000 | 1.238", "0.25 | 0.85 | 0.074 | 0.696", "0.50 | 1.70 | 0.291 | 0.309", "0.75 | 2.55 | 0.636 | 0.077", "1.00 | 3.40 | 1.096 | 0.000", "1.34 | 4.55 | 1.853 | 0.140", "1.70 | 5.76 | (2.747) | 0.601", "2.06 | 7.00 | (3.703) | 1.402", "2.44 | 8.30 | – | 2.601"]}, "host_crystal": {"primitive_cell_Å": ["6.6346 0.0248 0.0275", "-1.6479 2.8543 0.0000", "1.6985 0.9806 8.6074"], "supercell_matrix": [[-2, -3, 1], [0, 3, -1], [-1, -3, -1]], "nearest_image_Å": 13.2, "means_over_directions_in_r²SCAN": {"optical_permittivity": 4.05, "static_permittivity": 11.9, "mean_longitudinal_optical_phonon_meV": 70}, "masses_of_one_band_and_valley_in_HSE06": {"electron": {"density_of_states": 0.25, "harmonic_mean": 0.25}, "hole": {"density_of_states": 2.1, "harmonic_mean": 1.7}}}, "notes_on_the_results": {"notes_with_values_in_HSE06_unless_they_name_another_method": ["At the other charge's structure N_i(+3) has a lower electronic state than the one whose values are given: by 0.12 eV in r²SCAN (net spin 0 μB).", "In HSE06, DD-r²SCAN, HISS and r²SCAN the charge correction of N_i(+3) is large or fits poorly, so the level is less sure."]}, "run_times": ["HSE06 relaxation and search for lower electronic states in our DFT code, 3 runs (169 atoms): 25 to 35 s each on one H200.", "HSE06 in our DFT code: both charges' relaxations, the points of both curves, and the searches for lower electronic states (169 atoms): 193 s on one H200.", "HSE06 relaxation of the perfect supercell, and band edges in the primitive cell, in our DFT code (168 atoms): 20 s on one H200.", "HSE06 electron–phonon couplings with the band edges in our DFT code (169 atoms): 138 s on one H200.", "DD-r²SCAN in our DFT code: both charges' relaxations, the points of both curves, and the searches for lower electronic states (169 atoms): 251 s on one H200.", "DD-r²SCAN relaxation of the perfect supercell, and band edges in the primitive cell, in our DFT code (168 atoms): 27 s on one H200.", "HISS in our DFT code: both charges' relaxations, the points of both curves, and the searches for lower electronic states (169 atoms): 244 s on one H200.", "HISS relaxation of the perfect supercell, and band edges in the primitive cell, in our DFT code (168 atoms): 41 s on one H200.", "r²SCAN in our DFT code: both charges' relaxations, the points of both curves, and the searches for lower electronic states (169 atoms): 953 s on 32 vCPUs (AMD EPYC).", "r²SCAN relaxation of the perfect supercell, and band edges in the primitive cell, in our DFT code (168 atoms): 18 s on 32 vCPUs (AMD EPYC)."]}